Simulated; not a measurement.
{"formula": "Tl2MnGaO6", "space_group": "P1", "property": "refractive index and optical absorption", "method": {"name": "r²SCAN by independent particles, moved to HSE06's gap, without excitons, local fields, phonons or spin–orbit coupling", "program": "dft", "known_error": "Our tests don't cover a spectrum that fails its checks."}, "notes": ["Optical spectrum by independent particles, in the DFT code with r²SCAN, without excitons, local fields, phonons or spin–orbit coupling. Every transition is moved up by 1.16 eV, which makes the least direct gap 1.25 eV, as in HSE06. That is also its band gap.", "HSE06 can hold up moments and open a false gap in a compound that is really a metal, as many with one d electron or a mixed valence are.", "The remaining notes are on the crystal's structure and ground state.", "r²SCAN can choose the wrong magnetic order, or give one to a crystal that really has none."], "caution": "Some of these results are doubtful; see the notes after them.", "values": {"refractive_index_at_589_nm": null, "onset_of_direct_absorption_at_1_per_μm_eV": null}, "structure": {"cell": {"a": 5.303, "b": 5.408, "c": 5.429, "alpha": 61.45, "beta": 89.96, "gamma": 61.94}, "sites": [["Tl", "1a", 0, 0, 0], ["Tl", "1a", 0.4863, 0.0083, 0.4965], ["Mn", "1a", 0.2609, 0.4733, 0.8061], ["Ga", "1a", 0.7596, 0.4702, 0.3046], ["O", "1a", 0.039, 0.34, 0.0819], ["O", "1a", 0.1236, 0.3382, 0.5933], ["O", "1a", 0.4094, 0.5588, 0.0663], ["O", "1a", 0.5097, 0.5646, 0.5725], ["O", "1a", 0.6406, 0.9304, 0.1038], ["O", "1a", 0.8892, 0.9979, 0.5725]], "relaxed_in": "r²SCAN", "starting_structure": "a calculated one from the Alexandria database"}, "ground_state": {"method": "r²SCAN", "program": "dft", "energy_above_hull_meV_per_atom": 98, "magnetic_order": "antiferromagnetic", "kind_of_order_is_decided_in_this_method": false}, "notes_on_the_results": {"notes": ["The unshifted direct gap is under 0.15 eV. The dipoles grow as one over that gap, and a shift doesn't shrink them, so the absorption near the edge can be far too high. So none of the figures in these notes is given as a value.", "The transition across r²SCAN's least direct gap is weak: its Kane energy 2|p|²/m is 0.35 eV, as a mean over polarisations. No transition at that point up to 3.0 eV higher has a mean Kane energy of 1 eV. But absorption is strong just above that gap, from transitions at other k-points, so this one doesn't describe the edge, which is given no Kane energy.", "Averaged over polarisations, absorption reaches 1 per μm (10⁴ cm⁻¹) at 1.25 eV, which is at the band gap of 1.25 eV, and 10 per μm at 1.26 eV. At 589 nm (2.10 eV) it is 3.0 per μm.", "Up to 8 eV, the mean ε₂, smoothed by 0.1 eV, has peaks of 8.6 at 1.4 eV, 1.7 at 2.7 eV and 5.8 at 4.8 eV.", "With the ions held, the mean permittivity is 7.16 in the static limit, for a long-wave index of 2.68 and a birefringence of 0.359. At 589 nm the mean refractive index is 2.34 (2.06 at 63° from a, 2.39 at 9° from c and 2.57 at 28° from a), with a birefringence of 0.507. That photon's energy lies above the direct gap, so the index there is the real part of a complex one, and can change fast with the wavelength. The mean index rises by 0.4479 from 656 to 486 nm, for an Abbe number of 3.0, which doesn't count, since the crystal absorbs at or near those wavelengths.", "Sunlight (AM1.5G) offers 37.5 mA/cm² above the band gap of 1.25 eV, of which a film 500 nm thick on a mirror, with no reflection at its front, absorbs 36.9. With only the radiative loss of a perfect absorber with that gap, the film's efficiency would be 32.5%.", "The shift exceeds the gap that it corrects, so the strength of the absorption near the edge is uncertain. In a magnet one shift for all transitions is crude, and those within an ion's own shell, which colour many such crystals, are missing. With Tl, spin–orbit coupling could lower the edge by anything from almost nothing to about 1.2 eV, and no value from this spectrum is corrected for that. If p, d or f levels of Tl form a band edge, spin–orbit coupling mixes them, which can brighten a weak or forbidden transition, though not one that parity forbids.", "The remaining notes are on the crystal's structure and ground state.", "The magnetic order is undecided, since the lowest states are too close to rank with confidence.", "Without a U, the gap in r²SCAN of a compound with moments on an open d shell can be several times too narrow."]}, "run_times": {"this_property": ["HSE06 single point with band energies (20 atoms, 32 k-points, bands at 3 k-points, spin-polarised): 73 s on 16 vCPUs (Intel Xeon).", "r²SCAN single point with independent-particle optics (20 atoms, 450 k-points, 154 bands, k·p interpolation between the k-points, spin-polarised): 6.2 min on 16 vCPUs (Intel Xeon).", "r²SCAN single point with independent-particle optics (20 atoms, 450 k-points, 1 k-point for the optics, 33 empty bands, spin-polarised): 6.8 min on 16 vCPUs (Intel Xeon).", "Together these used 3.8 vCPU-hours."]}}